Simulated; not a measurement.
{"formula": "Sr4ZnIn2", "space_group": "R-3m", "property": "Bader charges", "method": {"name": "r²SCAN, with Bader's analysis of the density", "program": "our DFT code", "known_error": "In our tests on over 100 crystals, our DFT code's and VASP's mean charges of an element differed by 0.01 e in the median, and by about 0.3 e at most, in perchlorates, where our DFT code's match a calculation with all the electrons."}, "notes": ["A Bader charge is not an oxidation state: in a salt it's usually smaller, and in an alloy it also counts how the atoms share the space.", "Our own script averages the atoms' charges, and gives any maximum of the density on a bond between two like atoms of a non-metal or metalloid to those atoms.", "Electrons between the atoms, as in an electride, count as an atom's unless the density has a maximum there."], "caution": "The crystal's structure or ground state is in some doubt; see the notes after the results.", "values": {"mean_charges_e": {"Sr": 1.25, "Zn": -0.99, "In": -2.0}, "mean_basin_volumes_Å3": {"Sr": 25.1, "Zn": 36.0, "In": 62.3}}, "structure": {"cell": {"a": 5.685, "c": 27.97}, "sites": [["Sr", "6c", 0, 0, 0.1229], ["Sr", "6c", 0, 0, 0.3729], ["Zn", "3a", 0, 0, 0], ["In", "6c", 0, 0, 0.25]], "relaxed_in": "r²SCAN", "starting_structure": "a calculated one from the Alexandria database"}, "ground_state": {"method": "r²SCAN", "program": "our DFT code", "energy_above_hull_meV_per_atom": 65, "magnetic_order": "ferromagnetic", "kind_of_order_is_decided_in_this_method": false}, "notes_on_the_results": {"notes": ["The remaining notes are on the crystal's structure and ground state.", "The magnetic order is undecided, since the lowest states are too close to rank with confidence. DFT often gives a metal weak moments that the real one lacks, so this one's may not be real."]}, "run_times": {"this_property": ["Our DFT code, r²SCAN single point with Bader charges (7 atoms, 392 k-points, spin-polarised): 29 s on 16 vCPUs (AMD EPYC)."]}}